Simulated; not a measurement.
{"formula": "Tl2NpO2F4", "space_group": "C2/m", "property": "magnetic ground state among collinear orders", "method": {"name": "r²SCAN", "program": "dft", "known_error": "On compounds of Ce, Yb and the actinides in our tests, it told rightly whether a magnet has a net moment or is an antiferromagnet in 29 of 41, and gave moments to 30 of 43 that have no magnetic order."}, "notes": ["The moments are spins alone, and a site's is that within a sphere whose radius is about 0.4 of its atom's shortest bond.", "The values with spin–orbit coupling rest on a further run, with no atom moved and the spins started along c. All the others leave it out. A small change in an actinide's spin doesn't show that the coupling matters little.", "A partly filled 5f shell has several states in r²SCAN, and a calculation can end in one that is up to 0.1 eV per atom above the lowest, with another gap and another ranking of the magnetic orders.", "The moments on neptunium are the spins alone, without the orbital moment, which opposes the spin and is usually as large or larger. The real moments on neptunium, and their order, may be quite different, or they may vanish.", "r²SCAN puts the filled 5f levels of neptunium too high and the empty ones too low, so the real gap may be much wider than r²SCAN's, as it was by 1.5 to 2 eV in our tests of three dioxides.", "With spin–orbit coupling a gap in r²SCAN is usually too narrow, so it needn't be nearer the real one than the gap without."], "caution": "Some of these results are doubtful; see the notes after them.", "structure": {"cell": {"a": 10.507, "b": 6.337, "c": 4.82, "beta": 91.85}, "sites": [["Tl", "4i", 0.3374, 0, 0.6637], ["Np", "2a", 0, 0, 0], ["O", "4i", 0.1381, 0, 0.2285], ["F", "8j", 0.0874, 0.2525, 0.7635]], "relaxed_in": "r²SCAN", "starting_structure": "a calculated one from the Alexandria database"}, "values": {"magnetic_order": "ferromagnetic", "kind_of_order_is_decided_in_this_method": false, "net_moment_μB_per_formula_unit": 1.0, "magnetisation_T": 0.073, "site_moments_μB": {"Np": 0.81, "O": -0.03}, "with_spin_orbit": {"sizes_of_spin_moments_μB": {"Np": 0.75}, "net_spin_moment_μB_per_formula_unit": 0.94}, "without_it_on_the_same_k_points": {"sizes_of_spin_moments_μB": {"Np": 0.81}, "net_spin_moment_μB_per_formula_unit": 1.0}, "list_of_orders": [{"order": "spins opposed in all of the Np–Np pairs at 4.82 Å and all at 6.14 Å", "energy_meV_per_magnetic_atom": 0.0}, {"order": "parallel spins", "energy_meV_per_magnetic_atom": 0}, {"order": "spins opposed in none of the Np–Np pairs at 4.82 Å and half at 6.14 Å", "energy_meV_per_magnetic_atom": 0.0}, {"order": "spins opposed in none of the Np–Np pairs at 4.82 Å and all at 6.14 Å", "energy_meV_per_magnetic_atom": 0.1}]}, "ground_state": {"method": "r²SCAN", "program": "dft", "energy_above_hull_meV_per_atom": 0}, "notes_on_the_results": {"notes": ["By their coarse meshes of k-points, the list's energies can be several meV off.", "The lowest orders that were compared lie within 1 meV per magnetic atom of each other, so in this method the crystal would order only below about 10 K, if at all, unless other pairs of spins couple more strongly.", "The magnetic order is undecided, since the lowest states are too close to rank with confidence. One of them has opposed spins and no net moment, and the values are for another.", "This is the lowest state found from seven collinear starts. The list's distances and energies, per Np, are from rougher runs with fewer k-points, on the structure relaxed from parallel spins. With the full k-points, and relaxed only where that promised a gain, the best other state lies within 0.1 meV per Np of it. In the rougher runs, an opposed order at +0.1 meV per Np has a gap in r²SCAN that is 0.07 eV wider than parallel spins'. The list leaves out further states, from +0.1 up."]}}